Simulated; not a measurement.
{"formula": "SrReO2N", "space_group": "Pmma", "property": "optical response and colour of a metal", "method": {"name": "r²SCAN", "program": "dft", "known_error": "In our tests on 21 metals, its reflectance near 633 nm missed the measured one by 4 percentage points in the median, but by 19 to 28 in copper, TiN and AuAl₂, and in an earlier test by 38 in VN."}, "notes": ["The spectrum is that of independent particles, without local fields or spin–orbit coupling. The free electrons' damping isn't calculated, but taken as 0.1 eV. The transitions between bands are smeared by 0.1 eV, and their lifetimes, which would smooth peaks and dips, are left out.", "The lowest plasmon is taken as the first energy at which ε₁ rises through zero with an ε₂ under 2, or under 5 if that zero is sharp. The strongest peak of energy loss can lie far higher. Over 8 eV ε₁ often grazes zero, so the plasmon can be many eV wide, and another zero could have counted. Its energy hasn't been tested against measurement."], "values": {"unscreened_plasma_energy_of_free_electrons_eV": 4.15, "least_unscreened_plasma_energy_over_polarisations_eV": 1.87, "polarisation_of_plasmon_and_onset": "along a", "lowest_plasmon_eV": 13.8, "interband_onset_eV": null, "reflectance_percent": {"450 nm": 34, "550 nm": 37, "633 nm": 41, "650 nm": 44}, "permittivity_at_633_nm": {"ε1": 3.2, "ε2": 11}, "interband_ε2": {"0.5 eV": 1.8, "0.75 eV": 0.56, "1 eV": 0.8, "1.25 eV": 4.3, "1.5 eV": 9.8, "2 eV": 11, "3 eV": 2.9, "5 eV": 6.7}, "colour_CIELAB": {"L*": 67, "a*": 0, "b*": 5, "C*": 5}, "sunlight_absorbed_by_an_opaque_piece_percent": 51, "daylight_through_a_10_nm_film_percent": 56, "width_of_hyperbolic_range_eV": 1.07, "absorption_of_a_small_sphere_in_water_um2_per_um3": {"400 to 700 nm": 20, "700 to 1350 nm": 19}, "mean_interband_ε2_from_800_to_2500_nm": 3.2}, "structure": {"cell": {"a": 5.557, "b": 3.959, "c": 5.595}, "sites": [["Sr", "2e", 0.25, 0, 0.2206], ["Re", "2f", 0.25, 0.5, 0.7193], ["O", "2b", 0, 0.5, 0], ["O", "2e", 0.25, 0, 0.7595], ["N", "2d", 0, 0.5, 0.5]], "relaxed_in": "r²SCAN", "starting_structure": "a guess, made by putting other elements into another crystal's structure, and relaxing or resizing it with learned potentials"}, "ground_state": {"method": "r²SCAN", "program": "dft", "energy_above_hull_meV_per_atom": 0, "magnetic_order": "none"}, "notes_on_the_results": {"notes": ["A reflectance is a flat surface's at normal incidence, and the colour is that of its mirror reflection in daylight. They and ε are means over polarisations. The film is free-standing, and the sunlight is AM1.5G. The sphere is far smaller than the wavelength, and a value for a range is a mean over photon energy.", "The crystal is so anisotropic that the film is calculated from the whole tensor of ε, and not from its mean. The film's value is the daylight that passes through flat grains which are much wider than the wavelength, averaged over all their orientations, for unpolarised light that falls face on. A single crystal 10 nm thick would pass 29 to 61%, depending on its orientation. A film whose grains are far smaller than its thickness would pass 46%, by Bruggeman's effective medium. We haven't tested either model of the grains against a measured film, and grains of a size between them can give a value outside both.", "The free electrons' plasma energy is 4.15 eV (5.2 along a, 4.6 along b and 1.9 along c). The plasmon is given for light polarised along a, where the crystal conducts best. That polarisation's ε₁ first rises through zero at 1.19 eV, but with an ε₂ of 5.6 that is too damped to count as a plasmon. The lowest zero that is sharp, or has little loss, is the plasmon at 13.80 eV. By axis, the lowest plasmons are: none under 8 eV (a zero at 1.19 eV is too damped) along a, 2.01 eV along b and 0.51 eV along c.", "Up to 8 eV, the mean ε₂ of the transitions between bands has local peaks of 12 at 2.1 eV and 7.0 at 4.9 eV. For light polarised along a, the ε₂ of the transitions between bands is already over 1 at 0.3 eV, the lowest energy that is looked at, so no onset is given. A clear window, in which it stays under 1 just above the plasmon, is looked for only where the plasmon lies under 5 eV.", "At 633 nm, by axis, ε is −0.42 + 17i along a, −0.27 + 0.74i along b and 10 + 16i along c. Depending on the polarisation, it reflects 52% along a, 27% along b and 44% along c, a contrast of 24 points by the unrounded values.", "Between 0.5 and 5 eV, a small sphere of it in water absorbs with its most prominent peak at 1.56 eV, where its cross-section for each volume is 63 μm² per μm³ and ε is −3.5 + 0.95i for the polarisation that absorbs most. The sphere's plasmon needs ε₁ near −3.5 and a small ε₂.", "From 0.56 eV to 1.63 eV the crystal is hyperbolic: ε₁ is negative for one polarisation and positive for another, and in both larger in size than ε₂. The loss matters least at 1.07 eV, where ε is −6.9 + 4.4i along a, −14 + 1.9i along b and 17 + 2.2i along c. Its lower end is set by the positive ε₁, and just beyond it ε is 1.9 + 2.5i along c. Its upper end is set by the positive ε₁, and just beyond it ε is 13 + 13i along c."]}, "run_times": {"this_property": ["r²SCAN single point with independent-particle optics (10 atoms, 480 k-points, 240-point k-mesh for the optics, 103 bands, k·p interpolation between the k-points): 52 s on 4 vCPUs (AMD EPYC)."]}}